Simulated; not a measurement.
{"formula": "Ba3WP4", "space_group": "Pbca", "property": "electric field gradients and quadrupole couplings", "method": {"name": "r²SCAN+rVV10", "program": "dft", "known_error": "In our tests on 74 crystals, 83 quadrupole couplings of various elements lay typically 10% from the measured ones, and within 25% four times in five, though small ones can be far off."}, "notes": ["The gradients are for atoms at rest. Vzz is the tensor's principal value of largest size. A coupling is the size of eQVzz/h, for the isotope's tabulated quadrupole moment Q (Stone, IAEA, INDC(NDS)-0833, 2021). A site's number counts its element's sites in the structure's order.", "Spin–orbit coupling is left out, which can move the gradients at and beside W. In our tests it moved some heavy elements' by next to nothing, and Bi's in Bi₂Se₃ by over half.", "We haven't compared a gradient at W with measurement, so the known error doesn't cover it."], "caution": "Some of these results are doubtful; see the notes after them.", "structure": {"cell": {"a": 11.834, "b": 13.58, "c": 12.732}, "sites": [["Ba", "8c", 0.0229, 0.1093, 0.1401], ["Ba", "8c", 0.1349, 0.6562, 0.0206], ["Ba", "8c", 0.1973, 0.102, 0.7185], ["W", "8c", 0.1906, 0.1051, 0.3999], ["P", "8c", 0.054, 0.5047, 0.8473], ["P", "8c", 0.1173, 0.2272, 0.4993], ["P", "8c", 0.1808, 0.5238, 0.5014], ["P", "8c", 0.2187, 0.6706, 0.2574]], "relaxed_in": "r²SCAN+rVV10", "starting_structure": "a guess, made by putting other elements into another crystal's structure, and relaxing or resizing it with learned potentials"}, "values": {"sites": {"Ba1": {"Vzz_1e21_V_per_m2": 8.72, "asymmetry": 0.6, "Vzz_axis": "at 56° to its shortest bond (to P)", "isotope": "137Ba", "quadrupole_coupling_size_MHz": 49.8, "highest_NQR_line_MHz": 26.3}, "Ba2": {"Vzz_1e21_V_per_m2": -10.3, "asymmetry": 0.5, "Vzz_axis": "at 30° to its shortest bond (to P)", "isotope": "137Ba", "quadrupole_coupling_size_MHz": 58.8, "highest_NQR_line_MHz": 30.6}, "Ba3": {"Vzz_1e21_V_per_m2": 6.32, "asymmetry": 0.38, "Vzz_axis": "at 89° to its shortest bond (to P)", "isotope": "137Ba", "quadrupole_coupling_size_MHz": 36.0, "highest_NQR_line_MHz": 18.5}, "W": {"Vzz_1e21_V_per_m2": 3.74, "asymmetry": 0.49}, "P1": {"Vzz_1e21_V_per_m2": 3.31, "asymmetry": 0.92}, "P2": {"Vzz_1e21_V_per_m2": -4.59, "asymmetry": 0.61}, "P3": {"Vzz_1e21_V_per_m2": -4.4, "asymmetry": 0.5}, "P4": {"Vzz_1e21_V_per_m2": -4.45, "asymmetry": 0.31}}}, "ground_state": {"method": "r²SCAN+rVV10", "program": "dft", "energy_above_hull_meV_per_atom": 0, "magnetic_order": "none"}, "notes_on_the_results": {"notes": ["Where the asymmetry is near 1, Vzz's sign and axis say little.", "The remaining notes are on the crystal's structure and ground state.", "At its size, the gap in r²SCAN+rVV10 is typically 20 to 40% too narrow, by our tests, and can be under half the real one."]}, "run_times": {"this_property": ["r²SCAN+rVV10 single point with electric field gradients (64 atoms, 24 k-points): 92 s on 16 vCPUs (Intel Xeon)."]}}